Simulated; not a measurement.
{"formula": "Cs2PbV3F12", "space_group": "C2/m", "property": "refractive index and optical absorption", "method": {"name": "r²SCAN+U by independent particles, moved to HSE06's gap, without excitons, local fields, phonons or spin–orbit coupling", "program": "dft", "known_error": "We have no test on magnets, and in our tests on 54 other crystals with direct gaps over 1.2 eV, it missed the refractive index measured below the gap by 3% on average."}, "notes": ["HSE06 can hold up moments and open a false gap in a compound that is really a metal, as many with one d electron or a mixed valence are.", "The onsets share the error of HSE06's gap. In our tests on 44 magnetic insulators of 3d metals, HSE06 missed the measured gap, mostly an edge of absorption, by 0.7 eV on average, and was usually too wide.", "Coordinates of k are in the reciprocal axes of the conventional cell.", "The remaining notes are on the crystal's structure and ground state.", "In our tests on five chlorides and bromides, the gap in r²SCAN with a U was up to 1.5 eV too narrow. We have tested no fluoride, whose gap may be several eV too narrow.", "r²SCAN+U can choose the wrong magnetic order, or give one to a crystal that really has none.", "With a U, an order of the d orbitals can distort a crystal far more than it really does."], "caution": "Some of these results are doubtful; see the notes after them.", "structure": {"cell": {"a": 12.892, "b": 7.53, "c": 7.747, "beta": 126.3}, "sites": [["Cs", "4i", 0.3963, 0, 0.6374], ["Pb", "2a", 0, 0, 0], ["V", "2c", 0, 0, 0.5], ["V", "4e", 0.25, 0.25, 0], ["F", "4i", 0.1037, 0, 0.3799], ["F", "4i", 0.2498, 0, 0.0884], ["F", "8j", 0.1143, 0.2004, 0.7024], ["F", "8j", 0.1207, 0.2883, 0.0454]], "relaxed_in": "r²SCAN+U (U = 1 eV on V)", "starting_structure": "a calculated one from the Alexandria database"}, "values": {"refractive_index_at_long_wavelengths": 1.98, "electronic_permittivity": 3.9, "refractive_index_at_589_nm": 1.41, "refractive_index_at_589_nm_by_polarisation": {"at 53° from c": 1.12, "along b": 1.44, "at 16° from a": 1.63}, "birefringence_at_long_wavelengths": 0.762, "birefringence_at_589_nm": 0.51, "abbe_number": null, "onset_of_direct_absorption_at_1_per_μm_eV": 1.01, "onset_above_band_gap_eV": 0.0, "onset_of_direct_absorption_at_10_per_μm_eV": 1.07, "direct_absorption_at_589_nm_per_μm": 0, "efficiency_of_an_ideal_solar_cell_0.5_μm_thick_by_direct_absorption_percent": 13.1}, "ground_state": {"method": "r²SCAN+U", "program": "dft", "energy_above_hull_meV_per_atom": 5, "magnetic_order": "ferromagnetic", "kind_of_order_is_decided_in_this_method": false}, "notes_on_the_results": {"notes": ["Every transition is moved up by 0.73 eV, which makes the least direct gap 1.01 eV, as in HSE06. That is also its band gap.", "The transition across r²SCAN+U's least direct gap, at the zone-boundary point k = (1, 0, 0), is weak: its Kane energy 2|p|²/m is 0.02 eV, as a mean over polarisations. No transition at that point up to 3.0 eV higher has a mean Kane energy of 1 eV. But absorption is strong just above that gap, so the transition across the least direct gap doesn't describe the edge.", "Some polarisation reaches 1 per μm at 1.01 eV, and each has done so by 4.26 eV. But they don't all reach it at once until 4.43 eV.", "Up to 8 eV, the mean ε₂, smoothed by 0.1 eV, has 5 peaks, of which the lowest in energy and the most prominent are 7.8 at 1.1 eV, 0.30 at 3.7 eV, 0.72 at 6.6 eV and 1.6 at 7.5 eV.", "The mean index rises by 0.1966 from 656 to 486 nm, for an Abbe number of 2.1, which doesn't count, since the crystal absorbs at or near those wavelengths.", "Sunlight (AM1.5G) offers 47.5 mA/cm² above the band gap of 1.01 eV, of which a film 500 nm thick on a mirror, with no reflection at its front, absorbs 20.3. With only the radiative loss of a perfect absorber with that gap, a film's efficiency would be 13.1%. That is as uncertain as the absorption near the edge.", "The shift exceeds the gap that it corrects, so the strength of the absorption near the edge is uncertain. Where that absorption is strong, the index is uncertain too, even at long wavelengths. In a magnet one shift for all transitions is crude, and those within an ion's own shell, which colour many such crystals, are missing. If p, d or f levels of Pb form a band edge, spin–orbit coupling mixes them, which can brighten a weak or forbidden transition, though not one that parity forbids, and can shrink the spread between polarisations.", "The remaining notes are on the crystal's structure and ground state.", "The crystal's relaxation moved far from the starting structure.", "The crystal's relaxation began in space group R-3m with 18 atoms in the primitive cell, and didn't keep that symmetry.", "The magnetic order is undecided, since the lowest states are too close to rank with confidence."]}, "run_times": {"this_property": ["HSE06 single point with band energies (18 atoms, 3×3×3 k-mesh, bands at 5 k-points, spin-polarised): 47 s on 16 vCPUs (Intel Xeon).", "r²SCAN+U single point with independent-particle optics (18 atoms, 128 k-points, 158 bands, k·p interpolation between the k-points, spin-polarised): 1.7 min on 16 vCPUs (Intel Xeon).", "r²SCAN+U single point with independent-particle optics (18 atoms, 128 k-points, 1 k-point for the optics, 37 empty bands, spin-polarised): 75 s on 16 vCPUs (Intel Xeon).", "Together these used 60 vCPU-minutes."]}}